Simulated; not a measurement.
{"formula": "FeAlAm3S7", "space_group": "P6_3", "property": "orbital make-up of the electronic states", "method": {"name": "r²SCAN, with Löwdin's projections of the states", "program": "our DFT code", "known_error": "In our tests on 61 crystals, our DFT code and VASP agreed within 0.05 eV on a centre and 1 point on a share nine times in ten, but another choice of orbitals often changes a share by 10 to 60% of itself, and typically moves a centre by 0.1 eV, or by 0.3 for an early metal's d and 0.7 for a metal's p."}, "notes": ["Our DFT code projects the states on free atoms' orbitals, made orthogonal by Löwdin's method, and our own script averages over energy, so counts and shares are approximate.", "A shell's centre is the mean energy of the middle 80% of its filled states, over all its element's atoms, and its marks are the means around their 10% and 90% points. Its count includes its share of the bonds, so a formally empty shell has one too.", "Energies are from the Fermi level, and states are counted down to −12 eV, or −17 for Al 3p, Am 6d and S 3p. A shell may have gaps between its marks, so its centre is a mean and needn't be a level. Weight in a distant band can pull a mark far out, and the centre too.", "In reality the 5f states of Am are much changed by spin–orbit coupling and by correlation, which are left out, so their figures are only a rough guide.", "Densities of states are of both spins, and are converged to about 5%, except beside narrow peaks and in dips. Those at the Fermi level are averaged over about 0.1 eV, so beside a steep edge they take in its tail.", "The rest of the states lies in shells that aren't named, such as most elements' outer s, or in no orbital, as between the atoms. Most metals' empty p shells aren't projected on, so their neighbours' counts and shares take in part of that weight.", "The d shell of Am is wide enough to take in part of the neighbours' states, so its weight in the filled states and at the Fermi level can be too high.", "The remaining notes are on the crystal's structure and ground state.", "Nearly all the compounds of Am from which the hull is built are copies of like elements' compounds, so a missing competing phase is likelier than usual.", "A partly filled 5f shell has several states in r²SCAN, and a calculation can end in one that is up to 0.1 eV per atom above the lowest, with another gap and another ranking of the magnetic orders. In our tests against measurement, r²SCAN bound trivalent americium too weakly, by about 0.8 eV for each Am atom, and tetravalent by 0.4. So it can make americium divalent where it really isn't.", "The ground state's moments on americium are the spins alone, without the orbital moments that spin–orbit coupling brings. In trivalent americium, the usual kind, the orbital moment cancels the spin, so americium may really have no moment.", "r²SCAN puts the filled 5f levels of americium too high and the empty ones too low, which can close a gap, and then makes its magnetic order unreliable.", "Without a U, r²SCAN can turn an insulating sulfide or selenide with moments into a metal, as r²SCAN did GaV₄S₈ in our tests, though most such metals had no gap in HSE06 either.", "r²SCAN can give a metal moments that are too large, or that the real one lacks, and can choose the wrong order."], "caution": "The crystal's structure or ground state is in some doubt; see the notes after the results.", "values": {"filled_shells": {"Fe 3d": {"electrons_per_atom": 6.2, "centre_eV": -4.27, "lower_mark_eV": -5.5, "upper_mark_eV": -1.2}, "Al 3p": {"electrons_per_atom": 1.6, "centre_eV": null, "lower_mark_eV": null, "upper_mark_eV": -2.5}, "Am 6d": {"electrons_per_atom": 1.9, "centre_eV": null, "lower_mark_eV": null, "upper_mark_eV": -1.7}, "Am 5f": {"electrons_per_atom": 6.4, "centre_eV": -0.77, "lower_mark_eV": -1.7, "upper_mark_eV": -0.3}, "S 3p": {"electrons_per_atom": 4.6, "centre_eV": -2.94, "lower_mark_eV": -5.0, "upper_mark_eV": -1.3}}, "states_at_the_fermi_level_per_eV_per_atom": 0.63, "mean_states_per_eV_per_atom_in_ranges_from_the_fermi_level": {"−1.5 to 0 eV": 1.21, "−0.3 to 0 eV": 0.55, "0 to 0.3 eV": 0.62, "0 to 1.5 eV": 0.33}, "shares_at_the_fermi_level_percent": {"Am 5f": 73, "S 3p": 15, "Fe 3d": 7, "Am 6d": 3, "the rest": 2}, "states_at_the_fermi_level_per_eV_per_atom_of_its_element": {"Fe 3d": 0.53, "Al 3p": 0.012, "Am 6d": 0.074, "Am 5f": 1.85, "S 3p": 0.16}}, "structure": {"cell": {"a": 9.887, "c": 6.173}, "sites": [["Fe", "2a", 0, 0, 0], ["Al", "2b", "1/3", "2/3", 0.1107], ["Am", "6c", 0.1433, 0.3795, 0.6842], ["S", "2b", "1/3", "2/3", 0.4713], ["S", "6c", 0.0966, 0.5786, 0.963], ["S", "6c", 0.0928, 0.2288, 0.2701]], "relaxed_in": "r²SCAN", "starting_structure": "a guess, made by putting other elements into another crystal's structure, with its cell estimated from like compounds, by learned potentials and a fit to DFT's volumes"}, "ground_state": {"method": "r²SCAN", "program": "our DFT code", "energy_above_hull_meV_per_atom": 12, "magnetic_order": "ferrimagnetic"}, "notes_on_the_results": {"notes": ["Part of Al 3p lies far down, among the s bands, which pull its lower mark down to −12.6 eV, and can pull its centre too, which comes out at −6.74 eV, so neither is given as a value.", "Part of Am 6d lies far down, among the s bands, which pull its lower mark down to −12.9 eV, and can pull its centre too, which comes out at −5.24 eV, so neither is given as a value.", "Within 1.5 eV of the Fermi level the density of states, per eV and atom and averaged over about 0.1 eV, is highest (2.51) at −0.65 eV. It stays above half of that from −1.08 to −0.43 eV. Within 1.5 eV of the Fermi level it is lowest (0.060) at +1.10 eV.", "The remaining notes are on the crystal's structure and ground state.", "Spin–orbit coupling takes the ground state's density of states at the Fermi level from 0.63 to 0.82 per eV per atom. So large a change may come from a sharp peak, and is then unreliable."]}, "run_times": {"this_property": ["Our DFT code, r²SCAN single point with density of states (24 atoms, 96 k-points, 704-point k-mesh for the density of states, spin-polarised): 5.5 min on 16 vCPUs (Intel Xeon)."]}}